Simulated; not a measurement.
{"formula": "BiCuS3", "space_group": "Pnma", "property": "Bader charges", "method": {"name": "r²SCAN, with Bader's analysis of the density", "program": "our DFT code", "known_error": "In our tests on over 100 crystals, our DFT code's and VASP's mean charges of an element differed by 0.01 e in the median, and by about 0.3 e at most, in perchlorates, where our DFT code's match a calculation with all the electrons."}, "notes": ["Sites are numbered by element in the order of the structure's list, and are given only where an element's atoms differ by 0.05 e or more.", "A Bader charge is not an oxidation state: in a salt it's usually smaller, and in an alloy it also counts how the atoms share the space.", "Our own script averages the atoms' charges, and gives any maximum of the density on a bond between two like atoms of a non-metal or metalloid to those atoms.", "The values leave out spin–orbit coupling.", "The remaining notes are on the crystal's structure and ground state.", "The ground state's two gaps alone don't show whether spin–orbit coupling has inverted the bands.", "r²SCAN puts Cu's and Ag's filled d levels too high, so such a compound's gap is typically 0.6 to 1.1 eV too narrow, and can close.", "With spin–orbit coupling a gap in r²SCAN is usually too narrow, unless the bands are inverted, so it needn't be nearer the real one than the gap without."], "values": {"mean_charges_e": {"Bi": 1.35, "Cu": 0.53, "S": -0.63}, "charges_of_unlike_sites_e": {"S1": -0.9, "S2": -0.49}, "mean_basin_volumes_Å3": {"Bi": 22.3, "Cu": 14.2, "S": 25.7}}, "structure": {"cell": {"a": 6.484, "b": 10.592, "c": 6.609}, "sites": [["Bi", "4a", 0, 0, 0], ["Cu", "4c", 0.1889, 0.25, 0.3977], ["S", "4c", 0.0471, 0.25, 0.0874], ["S", "8d", 0.08, 0.0699, 0.5824]], "relaxed_in": "r²SCAN", "starting_structure": "a calculated one from the Alexandria database"}, "ground_state": {"method": "r²SCAN", "program": "our DFT code", "energy_above_hull_meV_per_atom": 108, "magnetic_order": "none"}, "run_times": {"this_property": ["Our DFT code, r²SCAN single point with Bader charges (20 atoms, 90 k-points): 24 s on 4 vCPUs (AMD EPYC)."]}}